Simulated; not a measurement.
{"formula": "Sr3SF3", "space_group": "R-3", "property": "large polarons", "method": {"name": "r²SCAN, by Fröhlich's model and Feynman's solution of it, from the band masses, the Born charges and the vibrations at Γ", "program": "dft", "known_error": "In our tests on six simple semiconductors and halides, the electrons' coupling lay within 20% of the value that follows from measurements in five (listed by Devreese, arXiv:cond-mat/0004497) and was half of it in CuCl (whose measured phonon we took from memory), and holes, edges of d or f bands and compounds of Pb, Bi or Po weren't tested."}, "notes": ["Masses are in electron masses, at the polar phonons' energy from each band edge, and α is the Fröhlich coupling. The model leaves out short-range forces, which can trap a carrier whatever its α.", "Here k is in the reciprocal vectors of the cell that is given.", "The remaining notes are on the crystal's structure and ground state.", "The gap in r²SCAN is typically 20 to 30% too narrow, by our tests."], "caution": "Some of these results are doubtful; see the notes after them.", "values": {"electron_frohlich_coupling": 3.16, "electron_polaron_binding_meV": 125, "electron_polaron_mass_m_e": 3.1, "hole_frohlich_coupling": 6.61, "hole_polaron_binding_meV": null, "hole_polaron_mass_m_e": null, "mean_longitudinal_polar_phonon_meV": 38}, "structure": {"cell": {"a": 7.192, "c": 20.649}, "sites": [["Sr", "18f", -0.0002, 0.3307, 0.4142], ["S", "6c", 0, 0, 0.1666], ["F", "18f", -0.0006, 0.3344, 0.6268]], "relaxed_in": "r²SCAN", "starting_structure": "a calculated one from the Alexandria database"}, "ground_state": {"method": "r²SCAN", "program": "dft", "energy_above_hull_meV_per_atom": 60, "magnetic_order": "none"}, "notes_on_the_results": {"notes": ["ε∞ is 4.19 and ε₀ is 9.72, and 1/ε∞ − 1/ε₀, as a mean over directions, is 0.136. The longitudinal polar modes that screen most lie between 33 and 41 meV.", "Electrons, at the zone-boundary point k = (0, 0, 1.5): the conductivity mass is 1.6, and α uses ⟨√m⟩² = 1.5. Summed over the polar modes, α is 3.16, and with a mean phonon of 38 meV the length √(ħ/2mω) is 8.2 Å. The polaron is bound by 125 meV, and its mass is 3.1.", "Holes, at the zone-boundary point k = (0, 0.5, 1): the conductivity mass is 4.0, and α uses ⟨√m⟩² = 6.6. Summed over the polar modes, α is 6.61, and with a mean phonon of 38 meV the length √(ħ/2mω) is 3.9 Å. The polaron is bound by 285 meV, and its mass is 150. With the band's anisotropy, the coupling adds to the polaron's mass, to first order, as α = 11.74 would in a round band. By direction and band, the masses run from about 1.1 to 48 or more, so one mass stands for them only roughly. The polaron's binding and mass count as no value, since so strongly coupled a carrier may well trap itself and hop, which a large polaron's model doesn't describe.", "Each band within 0.12 eV of an edge is calculated out to 0.4 Å⁻¹ from it, and interpolated smoothly between the calculated directions. The conductivity mass is from the carriers' mean squared speed in those bands, by Boltzmann's weights. Their kT is set to two fifths of the phonons' energy, so that a parabolic band's current would be carried at that energy.", "For the coupling and the range of masses, a band is taken as a parabola in each direction, which understates α and the polaron's mass where it flattens further out. Where it doesn't reach the phonons' energy, the parabola is fitted where it comes nearest to that, and is rough. In the coupling, a split-off band counts by its Boltzmann factor at 300 K, or is left out if it's over 0.04 eV away and flat in some direction. A polaron's mass is the conductivity mass times the factor that Feynman's whole solution gives for the ellipsoid that best fits its band.", "With so narrow a calculated gap, ε∞ and a light band's mass can be far off, and the polarons' values with them."]}, "run_times": {"this_property": ["r²SCAN DFPT Γ-point phonons, permittivity and Born charges with their ground state (14 atoms, 98 k-points, further k-points of its own for the field's response): 1.7 min on 16 vCPUs (Intel Xeon).", "r²SCAN single point with band energies, 2 runs (14 atoms, 50 k-points): 10 s (bands at 77 k-points) and 18 s (bands at 189 k-points) on 16 vCPUs (Intel Xeon).", "Together these used 35 vCPU-minutes."]}}